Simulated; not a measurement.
{"formula": "Cd2Si(P2O7)2", "space_group": "C2/c", "property": "band gap", "method": {"name": "HSE06, without phonons or spin–orbit coupling, but for the values that name the coupling", "program": "dft"}, "notes": ["Coordinates of k are in the reciprocal axes of the conventional cell."], "caution": "The crystal's structure or ground state is in some doubt; see the notes after the results.", "structure": {"cell": {"a": 17.321, "b": 5.171, "c": 12.545, "beta": 103.38}, "sites": [["Cd", "8f", 0.2446, 0.1561, 0.1317], ["Si", "4e", 0, 0.8588, 0.25], ["P", "8f", 0.118, 0.3543, 0.6295], ["P", "8f", 0.1314, 0.1746, 0.4139], ["O", "8f", 0.0415, 0.3237, 0.6751], ["O", "8f", 0.0636, 0.04, 0.3285], ["O", "8f", 0.089, 0.2114, 0.5139], ["O", "8f", 0.1323, 0.3663, 0.1146], ["O", "8f", 0.1476, 0.431, 0.3704], ["O", "8f", 0.1863, 0.1993, 0.6974], ["O", "8f", 0.2, 0.0086, 0.9508]], "relaxed_in": "r²SCAN", "starting_structure": "a calculated one from the Materials Project"}, "values": {"band_gap_eV": 6.19, "gap_type": "indirect", "valence_top_at": "zone-boundary point k = (0.5, 0.5, 0)", "conduction_bottom_at": "Γ", "least_direct_gap_eV": 6.26, "least_direct_gap_at": "Γ", "band_gap_with_spin_orbit_eV": 6.19}, "ground_state": {"method": "r²SCAN", "program": "dft", "energy_above_hull_meV_per_atom": 4, "band_gap_eV": 4.98, "magnetic_order": "none"}, "notes_on_the_results": {"notes": ["Spin–orbit coupling doesn't change the gap in r²SCAN on this structure, and so is taken not to change HSE06's.", "The remaining notes are on the crystal's structure and ground state.", "Learned potentials relaxed some other structures of this formula and put them higher, and DFT didn't calculate them, so one may still be lower."], "on_the_method": {"known_error": "In our tests on 19 crystals other than halides to which it gave over 6 eV, HSE06 missed the measured gap, mostly an edge of absorption, by 0.65 eV on average, and was usually too narrow."}}, "run_times": {"this_property": ["HSE06 single point with band energies (42 atoms, 15 k-points, bands at 6 k-points): 58 s on 16 vCPUs (AMD EPYC).", "r²SCAN+SOC single point with band energies (42 atoms, 25 k-points, with a search for the band edges over many further k-points): 40 s on 16 vCPUs (AMD EPYC).", "Together these used 26 vCPU-minutes.", "Of these, the runs added for a study of the band edges with spin–orbit coupling (methods run: r²SCAN+SOC) used 11 vCPU-minutes.", "A calculation may also rest on runs that weren't added for it."]}}